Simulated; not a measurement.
{"formula": "V2Ni3Pd4", "space_group": "C2/m", "property": "plasma frequency and Fermi velocity", "method": {"name": "r²SCAN", "program": "The DFT code and BoltzTraP2 26.3.1", "known_error": "In our tests on 28 metals, its plasma frequencies missed the measured ones by 13% in the median and were mostly too high, most of all in the magnets Fe and FeSn, at 1.7 and 2.6 times the measured."}, "notes": ["BoltzTraP2 interpolated the bands from 11482 irreducible k-points. The sums over the Fermi surface are at 300 K, without spin–orbit coupling. The plasma frequency is Drude's, unscreened. All electrons are taken to have one mean free path λ, which isn't calculated. Correlations that make electrons heavier are left out.", "These are the figures of the magnetic order that is given, and can change much with that order."], "caution": "The crystal's structure or ground state is in some doubt; see the notes after the results.", "values": {"plasma_frequency_eV": 2.37, "rms_fermi_velocity_1e5_m_per_s": 1.83, "resistivity_times_mean_free_path_1e-16_ohm_m2": 17.6, "lowest_plasma_frequency_eV": 1.97, "highest_plasma_frequency_eV": 2.97, "resistivity_times_mean_free_path_along_best_axis_1e-16_ohm_m2": 11.6, "resistivity_times_mean_free_path_along_worst_axis_1e-16_ohm_m2": 23.8}, "structure": {"cell": {"a": 8.4, "b": 3.726, "c": 7.858, "beta": 108.24}, "sites": [["V", "4i", 0.326, 0, 0.7646], ["Ni", "2a", 0, 0, 0], ["Ni", "4i", 0.3292, 0, 0.4477], ["Pd", "4i", 0.0087, 0, 0.3347], ["Pd", "4i", 0.3351, 0, 0.1109]], "relaxed_in": "r²SCAN", "starting_structure": "a calculated one from the Alexandria database"}, "ground_state": {"method": "r²SCAN", "program": "dft", "energy_above_hull_meV_per_atom": 72, "magnetic_order": "antiferromagnetic"}, "notes_on_the_results": {"notes": ["The plasma frequency is 2.97 eV at 6° from c, 2.04 at 6° from the normal to the bc plane and 1.97 along b, with a root mean square of 2.37. On their own k-mesh, these sums have 0.83 states per eV and atom at the Fermi level.", "The resistivity times λ is 11.6 × 10⁻¹⁶ Ω m² at 5° from c, 23.5 at 5° from the normal to the bc plane and 23.8 along b, with a harmonic mean of 17.6.", "The remaining notes are on the crystal's structure and ground state.", "Only some starts reach its moments, and DFT often gives such a metal moments that the real one lacks, so this one's may not be real."]}, "run_times": {"this_property": ["r²SCAN single point with band energies, 67 runs (18 atoms, 400 k-points, spin-polarised): from 82 s (bands at 160 k-points) to 3.0 min (bands at 303 k-points) on 16 vCPUs (AMD EPYC), summing to 2.2 h.", "BoltzTraP2, band interpolation and Boltzmann transport, 3 runs (18 atoms, 24 bands): from 7 s (176 irreducible k-points) to 16 s (1,322 irreducible k-points) on 4 vCPUs (AMD EPYC), summing to 31 s.", "BoltzTraP2, band interpolation and Boltzmann transport, 2 runs (18 atoms, 24 bands): 40 s (3,916 irreducible k-points) and 8.6 min (11,482 irreducible k-points) on 32 vCPUs (AMD EPYC).", "Together these used 41 vCPU-hours."]}}